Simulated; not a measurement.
{"fragment": "CH2OH", "formula": "CH3O", "covered_by": "O*, 9 in the cell, or 8.0 a nm²", "face": "Mo(110)", "about": "Part of a network of reactions for the thermal atomic layer deposition of Mo on itself. The slab was cut from the crystal at rev-vdW-DF2's lattice (a = 3.149 Å), and is 6.7 Å thick, with its lowest 50% of atoms held. In rev-vdW-DF2's tests of this slab with Cl, CO and an adatom, a finer k-mesh than the energies' moved an energy of adsorption by up to 0.03 eV (1.5%), a wider cell (where the site was the same) by 0.02 eV (0.8%), and more held layers by 0.02 eV (0.9%), where the percentages are of those energies' mean size. ", "method": "Plane-wave PAW DFT in our DFT code. rev-vdW-DF2 made the structures and vibrations, from starts that learned potentials proposed, and r²SCAN+rVV10, optB88-vdW and RPBE are single points on those structures. optB88-vdW is close kin to rev-vdW-DF2, so their agreement shows little. RPBE has no dispersion, so it binds large fragments too weakly, to the slab and to each other. A star marks what is adsorbed. Energies are electronic, with no zero-point energy unless they say so. PET-MAD ran with D3 dispersion. The slab is Mo64, with its lowest 32 atoms held, in a cell of 1.12 nm² by 22.5 Å, with a dipole correction. Its k-mesh is 2×2 shifted for structures and 3×3 for energies, which are extrapolated from a Gaussian smearing of 0.2 eV. Each energy had a search for lower electronic states. rev-vdW-DF2's also tested for a magnet, and the other methods have spin only where it found one. In a bond or a structure the slab's atoms are marked (s) and the layer's (l), and z is from the slab's highest atom under the layer alone. Atoms count as bonded within 1.22 times the sum of their covalent radii plus 0.1 Å, and hollows of different stacking aren't told apart. Wavenumbers are with the slab held still, so by the reduced mass the stretch of a bond to one of its atoms is too low, by up to about half where that atom is much the lighter. The layer is held still too, so the stretch of a heavy atom's bond to one of its light atoms can be several times too low. The layer's copies are spectators, and whatever the equation names is added to them. Every structure has that same count, which stay whole on the slab but are arranged anew, and its energy is taken against the layer alone, as its own search arranged it, which needn't be the lowest way. What is added can squeeze the spectators into the rest of a small cell, which can cost more than on a wide face at this coverage. Only a metal atom that is added, bare or in a complex, may bond to spectators, and not if one of its ligands is their like. Any other bond to one counts as another species, and so as another step. Whether such a layer would form, or last at a process's temperature, isn't tested here.", "the_layer_alone_in_rev-vdW-DF2": {"copies_by_their_bonds": {"O to 3 Mo": 9}}, "known_errors": ["Against 9 binding energies of H, O and small molecules on Ru, Rh and Ir, derived from measurements, the mean absolute error was 0.33 eV (29% of the mean size) in rev-vdW-DF2, 0.49 (43%) in r²SCAN+rVV10, 0.33 (29%) in optB88-vdW and 0.29 (25%) in RPBE. In rev-vdW-DF2, all of them were too strong. RPBE's error is mostly that of NH₃ and two alkanes, which it binds too weakly or not at all. In rev-vdW-DF2, 7 differences between them of over 0.2 eV (0.61 on average) were 25% off, and 100% had the right sign. So rev-vdW-DF2 missed our pass mark (0.2 eV and 25%, with differences under 50% off and 85% right in sign). Trends between faces are barely tested. No measured case had a halogen, a precursor or a large ligand, or was on Mo or a compound.", "That check is of clean faces. Among spectators only two values were checked, water's binding among O on Ru and CO's barrier to burning among O on Rh (with 0.44 of a layer, against the measured 0.5), and the mean absolute error was 0.18 eV (20% of the mean size) in rev-vdW-DF2, 0.33 (37%) in r²SCAN+rVV10, 0.18 (21%) in optB88-vdW and 0.27 (30%) in RPBE. These are too few for a pass.", "A lower arrangement may exist. A fragment that is no step's reactant has seldom had such a start.", "Of 161 random states and tops on covered faces, a search twice as long from another seed found one lower by over 0.1 eV for 29 (18%), by 1.12 eV at most, and only a higher one for 25. It found one for 1 of the 2 that had none.", "In 14 random cases with no spin in the narrower cells, VASP's r²SCAN+rVV10 gave the saddles' heights over their two ends within 0.008 eV of this program's on average (1.0% of their mean size), and 0.04 eV at worst."], "search": "The learned potential PET-MAD relaxed 72 starts, and then 32 changes to the lowest. Some were set aside, as it bonded to a spectator (10 starts). Another learned potential relaxed the lowest again. DFT relaxed 5 of the proposed structures.", "reaction": "CH4(g) + H2O(g) → CH2OH* + 1.5 H2(g)", "its_energy_eV": {"covered": {"rev-vdW-DF2": 0.74, "r²SCAN+rVV10": 0.72, "optB88-vdW": 0.73, "RPBE": 1.74, "range": "1.02 eV, 104% of their mean size (0.02 eV without RPBE)", "signs": "agree"}, "clean": {"rev-vdW-DF2": 0.48, "r²SCAN+rVV10": 0.46, "optB88-vdW": 0.48, "RPBE": 1.33}}, "rise_from_the_clean_face_eV": {"rev-vdW-DF2": 0.27, "r²SCAN+rVV10": 0.26, "optB88-vdW": 0.24, "RPBE": 0.41, "range": "0.17 eV, 58% of their mean size (0.03 eV without RPBE)", "signs": "agree"}, "in_rev-vdW-DF2": {"bonded": "C to 2 Mo; O to 1 Mo", "bonded_on_the_clean_face": "C to 2 Mo; O to 1 Mo", "bonds_to_the_slab_Å": {"C1–Mo(s)": [2.29, 2.44], "O4–Mo(s)": [2.27]}, "own_bonds_Å": {"C1–H2": 1.11, "C1–H3": 1.1, "C1–O4": 1.47, "O4–H5": 0.97}, "bader_charge_e": -0.36, "bader_charges_e": {"C1": 0.0, "H2": 0.06, "H3": 0.06, "O4": -1.06, "H5": 0.58}, "work_function_eV": {"the_layer_alone": 5.43, "with_it": 4.84}, "wavenumbers_cm-1": "124 195 230 308 344 396 429 858 1076 1135 1221 1360 2892 2955 3627", "to_the_nearest_spectators_Å": ["H3–O(l) 2.38", "O4–O(l) 2.76", "C1–O(l) 2.84"], "structure_Å": "C1 0.00 0.00 1.76; H2 -0.81 0.53 2.31; H3 0.94 0.36 2.21; O4 -0.15 -1.44 2.01; H5 0.50 -1.78 2.65; Mo(s) -1.23 0.37 -0.14; Mo(s) 1.40 0.34 -0.20; Mo(s) -0.23 -2.35 -0.07; O(l) 2.75 -0.59 1.01; O(l) -0.75 -3.96 1.06; O(l) -2.62 -0.73 0.97"}, "run_times": ["a search for a fragment's layers with the learned potential PET-MAD (89 atoms): 1,288 s on 16 vCPUs (AMD EPYC).", "anneals by molecular dynamics, and relaxations with a learned potential, and not DFT (73 atoms): 126 s on one shared H100.", "relaxations with a learned potential, and not DFT, 2 runs (73 to 78 atoms): 1 to 2 s each on one shared H100.", "rev-vdW-DF2 relaxation of a slab in our DFT code, 9 runs (73 to 78 atoms): 36 to 342 s each on 16 vCPUs (AMD EPYC, Intel Xeon).", "rev-vdW-DF2 single point on a slab in our DFT code, with a search for lower electronic states, 3 runs (73 to 78 atoms): 18 to 975 s each on 16 vCPUs (AMD EPYC, Intel Xeon).", "a search for a fragment's poses with the learned potential PET-MAD (69 atoms): 102 s on 16 vCPUs (AMD EPYC).", "a search for a fragment's poses among spectators with the learned potential PET-MAD (78 atoms): 169 s on 16 vCPUs (Intel Xeon).", "r²SCAN+rVV10 single point on a slab in our DFT code, with a search for lower electronic states, 2 runs (73 to 78 atoms): 95 to 217 s each on 16 vCPUs (AMD EPYC).", "optB88-vdW single point on a slab in our DFT code, with a search for lower electronic states, 2 runs (73 to 78 atoms): 36 to 119 s each on 16 vCPUs (AMD EPYC, Intel Xeon).", "RPBE single point on a slab in our DFT code, with a search for lower electronic states, 2 runs (73 to 78 atoms): 32 to 93 s each on 16 vCPUs (AMD EPYC, Intel Xeon).", "rev-vdW-DF2 force constants of an adsorbate by finite differences in our DFT code (78 atoms): 397 s on 16 vCPUs (AMD EPYC)."]}